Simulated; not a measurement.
{"formula": "NaLi2LaP2", "space_group": "P-3m1", "property": "band gap", "method": {"name": "HSE06, without phonons or spin–orbit coupling, but for the values that name the coupling", "program": "dft", "known_error": "In our tests on 150 semiconductors to which it gave 1 to 4 eV, HSE06 missed the measured gap by 0.3 eV on average, and was up to about 1 eV too narrow in ionic ones."}, "values": {"band_gap_eV": 1.21, "gap_type": "indirect", "valence_top_at": "Γ", "conduction_bottom_at": "L", "least_direct_gap_eV": 1.74, "least_direct_gap_at": "L", "band_gap_with_spin_orbit_eV": 1.21}, "structure": {"cell": {"a": 4.325, "c": 7.103}, "sites": [["Na", "1a", 0, 0, 0], ["Li", "2d", "1/3", "2/3", 0.1545], ["La", "1b", 0, 0, 0.5], ["P", "2d", "1/3", "2/3", 0.7521]], "relaxed_in": "r²SCAN", "starting_structure": "a calculated one from the Alexandria database"}, "ground_state": {"method": "r²SCAN", "program": "dft", "energy_above_hull_meV_per_atom": 0, "band_gap_eV": 1.05, "magnetic_order": "none"}, "notes_on_the_results": {"notes": ["Spin–orbit coupling doesn't change the gap in r²SCAN on this structure, and so is taken not to change HSE06's."]}, "run_times": {"this_property": ["HSE06 single point with band energies (6 atoms, 196 k-points, bands at 3 k-points): 16 s on 16 vCPUs (AMD EPYC).", "r²SCAN+SOC single point with band energies (6 atoms, 108 k-points, with a search for the band edges over many further k-points): 6 s on 16 vCPUs (AMD EPYC).", "Together these used 5.9 vCPU-minutes.", "Of these, the runs added for a study of the band edges with spin–orbit coupling (methods run: r²SCAN+SOC) used 96 vCPU-seconds.", "A calculation may also rest on runs that weren't added for it."]}}